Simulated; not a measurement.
{"formula": "PbO", "space_group": "Pmn2_1", "property": "lattice thermal conductivity", "of": {"temperature_K": 600}, "method": {"name": "the phonons' Boltzmann equation with three-phonon, four-phonon and isotope scattering, and wave-like tunnelling between branches, on forces from r²SCAN+rVV10", "program": "The DFT code, phono3py 4.13 and FourPhonon 1.3, with our own scripts for the force constants", "known_error": "In our tests near 300 K, some in PBEsol, crystals that were too anharmonic for this method or had imaginary modes came out at 0.3 to 4 times the measured value."}, "notes": ["Wavevectors q are in the reciprocal axes of the conventional cell.", "The vibrations are calculated without spin–orbit coupling, which can shift them with such heavy atoms.", "The remaining notes are on the crystal's structure and ground state.", "The gap in r²SCAN+rVV10 is typically 20 to 30% too narrow, by our tests.", "With spin–orbit coupling a gap in r²SCAN+rVV10 is usually too narrow, so it needn't be nearer the real one than the gap without."], "caution": "Some of these results are doubtful; see the notes after them.", "values": {"conductivity_W_per_m_K": null}, "structure": {"cell": {"a": 3.489, "b": 6.042, "c": 3.567}, "sites": [["Pb", "2a", 0, 0.2292, 0], ["O", "2a", 0, 0.8657, 0.0882]], "relaxed_in": "r²SCAN+rVV10", "starting_structure": "a calculated one from the Alexandria database"}, "ground_state": {"method": "r²SCAN+rVV10", "program": "dft", "energy_above_hull_meV_per_atom": 35, "magnetic_order": "none"}, "notes_on_the_results": {"notes": ["The conductivity isn't settled, since at 600 K the calculated widths of its phonons are on average 13.6% of their frequencies, and we trust this perturbation theory only up to 8%. The fitted force constants give no imaginary phonon.", "The solution itself came to 2.06 W/(m K), as a mean over directions. That and the figures below may be far off, and count as no values. In our tests, crystals that were too anharmonic mostly came out at 0.4 to 0.9 times their measured conductivities, but CuI at 4 times. The force constants were fitted to the forces in 192 randomly displaced supercells, with Born charges found by perturbation theory with r²SCAN.", "By direction, the solution came to 3.21 W/(m K) along a, 0.74 along b and 2.24 along c. The lowest isn't settled, since much of it is tunnelling between modes, which this method overestimates across weakly bound layers or chains.", "The heat capacity is 2.14 MJ/(m³ K). In displacements as large as classical thermal motion's, the cubic forces are 27% of the harmonic ones. The strongest bonds set that figure, which says little of a loosely held atom. Over all the modes, most of which carry little heat, the phonons' widths are on average 13.6% of their frequencies. Four-phonon collisions make 21% of the scattering of those that carry the heat.", "Half of the heat is carried by phonons below 42 cm⁻¹, and nine tenths below 227, in a spectrum that reaches 533. Half is carried by free paths of over 5.0 nm, in modes that hold 4.5% of the heat capacity. Half is carried by phonons that are faster than 1.8 km/s, and half by those that live longer than 3.0 ps. These medians follow whichever modes still carry the heat, so more scattering can raise them.", "By frequency, in steps of 50 cm⁻¹ from zero, the shares of the heat are 57, 23, 4, 3, 4 and 3%, with 5% above 300. By branch, counted from the lowest at each wavevector, the first 6 carry 21, 23, 27, 6, 4 and 2%, and the other 6 together 16%.", "These are the 8 modes with the largest shares of the heat on this mesh of 3,553 wavevectors, each with its number of equivalent wavevectors, its frequency, speed and lifetime, and their joint share: branch 3 at q = (1/19, 1/11, 0), ×4, 18 cm⁻¹, 3.1 km/s, 32 ps, 1.8%; branch 3 at q = (0, 1/11, 0), ×2, 10 cm⁻¹, 1.9 km/s, 140 ps, 1.7%; branch 3 at q = (1/19, 1/11, 1/17), ×8, 24 cm⁻¹, 3.2 km/s, 12 ps, 1.3%; branch 3 at q = (0, 1/11, 1/17), ×4, 17 cm⁻¹, 2.9 km/s, 24 ps, 1.2%; branch 3 at q = (1/19, 0, 0), ×2, 17 cm⁻¹, 3.3 km/s, 32 ps, 1.2%; branch 2 at q = (1/19, 1/11, 1/17), ×8, 15 cm⁻¹, 1.9 km/s, 31 ps, 1.1%; branch 2 at q = (0, 1/11, 0), ×2, 4 cm⁻¹, 0.84 km/s, 430 ps, 1.0%; branch 3 at q = (1/19, 2/11, 1/17), ×8, 24 cm⁻¹, 2.6 km/s, 15 ps, 0.9%. The modes nearest Γ also stand for the longer waves that the mesh misses, so their shares, and those of the lowest frequencies, depend on the mesh. The four-phonon rates are sampled at random, so the lifetime and share of a mode that is scattered mostly that way can be far off.", "It would be 26% higher without four-phonon scattering, the same with one isotope of each element, and 4% lower by relaxation times, which treat every collision as resisting the flow. Tunnelling between modes gives 16% of it, or 0.33 W/(m K), which is left out of the shares of the heat above. Our own correction for the longest sound waves, which phono3py's mesh samples poorly, gives 5% of the conductivity. In grains of 100 nm, whose walls scatter every phonon, it is 1.82 W/(m K), or 88% as much. That includes 0.33 W/(m K) of tunnelling, which was calculated again with the walls' scattering added to the modes' widths. Of the heat in those grains, tunnelling aside, half is carried below 49 cm⁻¹ and nine tenths below 245, and the lowest three branches carry 68%. Tunnelling isn't calculated again for the mean values without four-phonon scattering and with one isotope of each element, but is held at 0.33 W/(m K).", "By the fitted force constants, the lowest optical mode at Γ is 58 cm⁻¹, moving the atoms mostly along a, with 100% of its kinetic energy on Pb; and the lowest mode of the waves that double the cell, at q = (0, 1/2, 0), is 15 cm⁻¹, moving the atoms mostly along a, with 92% of its kinetic energy on Pb. Under 40 cm⁻¹ the fit can be off by tens of cm⁻¹, and can hide a weak instability. A mode can be low because its atoms are heavy, so these shares needn't show which atom is held most loosely.", "At 600 K its phonons are strongly damped. Heat then also shifts their frequencies, which is left out, and can change the value by a third or more.", "A separate calculation of its harmonic spectrum, by frozen waves, found no imaginary mode at its own wavevectors.", "The remaining notes are on the crystal's structure and ground state.", "The crystal lies 35 meV per atom above another structure of this formula, a measured one (COD 9012701) in space group P4/nmm."]}, "run_times": {"this_property": ["Drawing of randomly displaced supercells: 1 s on 4 vCPUs (AMD EPYC).", "r²SCAN+rVV10 single point, 192 runs: from 6 s (16 atoms, 2×2×2 k-mesh) to 46 s (32 atoms, 2×2×2 k-mesh) on 4 vCPUs (Intel Xeon), summing to 50 min.", "r²SCAN+rVV10 single point, 4 runs (32 atoms): from 6 s to 19 s (both of those: 12 k-points) on 16 vCPUs, summing to 41 s.", "r²SCAN DFPT permittivity and Born charges with their ground state (4 atoms, 192 k-points, further k-points of its own for the field's response): 38 s on 4 vCPUs (Intel Xeon).", "phono3py and FourPhonon, phonon Boltzmann transport with three-phonon scattering and randomly sampled four-phonon processes, after a fit of force constants to given forces (4 atoms, 3,553 three-phonon q-points): 5.3 min on 16 vCPUs (AMD EPYC).", "Together these used 5.0 vCPU-hours."]}}